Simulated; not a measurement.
{"formula": "RbCoCrF6", "space_group": "C2/m", "property": "band gap", "method": {"name": "HSE06, without phonons or spin–orbit coupling", "program": "dft", "known_error": "In our tests on 44 magnetic insulators of 3d metals, HSE06 missed the measured gap, mostly an edge of absorption, by 0.7 eV on average, and was usually too wide."}, "notes": ["The least direct gap is taken within one spin.", "Excitations within a partly filled d shell can absorb light far below this gap.", "Coordinates of k are in the reciprocal axes of the conventional cell.", "The remaining notes are on the crystal's structure and ground state.", "r²SCAN+U can choose the wrong magnetic order, or give one to a crystal that really has none.", "With a U, an order of the d orbitals can distort a crystal far more than it really does."], "caution": "The crystal's structure or ground state is in some doubt; see the notes after the results.", "values": {"band_gap_eV": 3.74, "gap_type": "indirect, but nearly direct", "valence_top_at": "zone-boundary point k = (0, 0, 0.5)", "conduction_bottom_at": "Γ", "least_direct_gap_eV": 3.75, "least_direct_gap_at": "Γ", "sizes_of_the_largest_moments_within_atomic_spheres_μB": {"Co": 2.64, "Cr": 2.41}}, "structure": {"cell": {"a": 12.654, "b": 7.224, "c": 7.287, "beta": 124.94}, "sites": [["Rb", "4i", 0.3882, 0, 0.6457], ["Co", "4e", 0.25, 0.25, 0], ["Cr", "2a", 0, 0, 0], ["Cr", "2c", 0, 0, 0.5], ["F", "4i", 0.0596, 0, 0.3093], ["F", "4i", 0.3307, 0, 0.0737], ["F", "8j", 0.1227, 0.1894, 0.079], ["F", "8j", 0.1228, 0.1893, 0.6665]], "relaxed_in": "r²SCAN+U (U = 2.3 eV on Co and 1 eV on Cr)", "starting_structure": "a calculated one from the Materials Project"}, "ground_state": {"method": "r²SCAN+U", "program": "dft", "energy_above_hull_meV_per_atom": 0, "band_gap_eV": 2.67, "magnetic_order": "ferrimagnetic"}, "notes_on_the_results": {"notes": ["Both edges belong to the spin of the negative moments.", "The remaining notes are on the crystal's structure and ground state.", "The crystal's relaxation began in space group Imma with 18 atoms in the primitive cell, and didn't keep that symmetry.", "In rougher runs, whose k-points may differ, another magnetic order lies only 2.9 meV per Co or Cr atom above the one that is given, and has a gap in r²SCAN+U that is about 0.4 eV wider."]}, "run_times": {"this_property": ["HSE06 single point with band energies (18 atoms, 3×3×3 k-mesh, bands at 7 k-points, spin-polarised): 97 s on 16 vCPUs (Intel Xeon 6975P-C)."]}}